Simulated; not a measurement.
{"formula": "RbCr(C2O4)2·2H2O", "space_group": "C2/m", "property": "electric field gradients and quadrupole couplings", "method": {"name": "r²SCAN+U (U = 1 eV on Cr)", "program": "dft", "known_error": "In our tests on 74 crystals, none a known magnet or with a U, 83 quadrupole couplings lay typically 10% from the measured ones, but small ones can be far off, and in four salts with nearly degenerate d orbitals Fe's Mössbauer splittings were mostly 1.6 to 3 times too large."}, "notes": ["The gradients are for atoms at rest. Vzz is the tensor's principal value of largest size. A coupling is the size of eQVzz/h, for the isotope's tabulated quadrupole moment Q (Stone, IAEA, INDC(NDS)-0833, 2021). A site's number counts its element's sites in the structure's order.", "The gradients are those of the magnetic state, whose order, uneven filling of the orbitals or slight distortion can give a site a gradient or an asymmetry that the structure's symmetry forbids. Where it makes a site's atoms differ, the largest is given. An NQR line leaves out the hyperfine field of that order, which would split it.", "Our tests had no ²H. Where water or a CH₃, NH₃ or NH₄ group turns, a measured coupling is an average, and can be far smaller.", "The remaining notes are on the crystal's structure and ground state.", "In our tests on oxides, the gap in r²SCAN with a U missed measured ones by 0.5 eV on average, and was about as often too wide as too narrow.", "r²SCAN+U can choose the wrong magnetic order, or give one to a crystal that really has none."], "caution": "The crystal's structure or ground state is in some doubt; see the notes after the results.", "values": {"sites": {"Rb": {"Vzz_1e21_V_per_m2": 2.8, "asymmetry": 0.1, "Vzz_axis": "at 48° to its shortest bond (to O)", "isotope": "87Rb", "quadrupole_coupling_size_MHz": 9.03, "highest_NQR_line_MHz": 4.52}, "Cr": {"Vzz_1e21_V_per_m2": -2.45, "asymmetry": 0.04, "isotope": "53Cr", "quadrupole_coupling_size_MHz": 8.88, "highest_NQR_line_MHz": 4.44}, "H": {"Vzz_1e21_V_per_m2": 3.0, "asymmetry": 0.15, "isotope": "2H", "quadrupole_coupling_size_MHz": 0.207, "highest_NQR_line_MHz": 0.163}, "C": {"Vzz_1e21_V_per_m2": 3.45, "asymmetry": 0.65}, "O1": {"Vzz_1e21_V_per_m2": -13.6, "asymmetry": 0.53, "isotope": "17O", "quadrupole_coupling_size_MHz": 8.41, "highest_NQR_line_MHz": 2.4}, "O2": {"Vzz_1e21_V_per_m2": 10.5, "asymmetry": 0.41, "isotope": "17O", "quadrupole_coupling_size_MHz": 6.49, "highest_NQR_line_MHz": 1.89}, "O3": {"Vzz_1e21_V_per_m2": -14.6, "asymmetry": 0.01, "isotope": "17O", "quadrupole_coupling_size_MHz": 9.05, "highest_NQR_line_MHz": 2.72}}}, "structure": {"cell": {"a": 6.648, "b": 7.22, "c": 10.214, "beta": 91.55}, "sites": [["Rb", "2a", 0, 0, 0], ["Cr", "2d", 0, 0.5, 0.5], ["H", "8j", 0.1521, 0.1122, 0.4028], ["C", "8j", 0.129, 0.3922, 0.2541], ["O", "4i", 0.2107, 0, 0.4444], ["O", "8j", 0.064, 0.3204, 0.3622], ["O", "8j", 0.1883, 0.3047, 0.1612]], "relaxed_in": "r²SCAN+U (U = 1 eV on Cr)", "starting_structure": "a measured one from the Crystallography Open Database"}, "ground_state": {"method": "r²SCAN+U", "program": "dft", "energy_above_hull_meV_per_atom": 46, "magnetic_order": "ferromagnetic", "kind_of_order_is_decided_in_this_method": false}, "notes_on_the_results": {"notes": ["The remaining notes are on the crystal's structure and ground state.", "The magnetic order is undecided, since the lowest states are too close to rank with confidence.", "The gap depends on the order: in r²SCAN+U and on the same k-points, another state, with opposed spins and no net moment, has a gap that is 0.08 eV wider."]}, "run_times": {"this_property": ["r²SCAN+U single point with electric field gradients (20 atoms, 192 k-points, spin-polarised): 17 s on 16 vCPUs (AMD EPYC)."]}}